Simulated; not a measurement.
{"formula": "LaPdAl4", "space_group": "Pmma", "property": "relaxed structure and formation energy", "method": {"name": "r²SCAN", "program": "dft", "known_error": "On alloys and other crystals with few anions or none in our tests, it missed measured formation enthalpies by 0.05 eV per atom and volumes by 1.5% on average. Its competing phases and elements may have used any of our builds. Put on one zero, their energies agreed within 0.13 meV per atom in nine of ten, but about one magnetic run in fifty ended in another state."}, "notes": ["A learned potential took the relaxation's first steps, and DFT finished it. No distortion of lower symmetry was looked for, except any that an order of spins or orbitals brings, so the crystal may be unstable against one.", "The hull is built from a list of measured and predicted phases of these elements, in the same method. Most of those were relaxed by a learned potential and then loosely by DFT, which in a few left the potential's cell as it was.", "In our tests the cohesive energies of 22 transition metals missed by 0.4 eV per atom on average, and a compound carries its elements' errors in proportion.", "The states at the Fermi level are averaged over about 0.1 eV.", "A label such as Al1 counts that element's sites, in the structure's order.", "The formation energy is relative to double hcp La, fcc Pd (ferromagnetic in r²SCAN, unlike the real metal; the moments lower that metal by about 10 meV per Pd atom) and fcc Al."], "structure": {"cell": {"a": 7.863, "b": 4.173, "c": 7.107}, "sites": [["La", "2e", 0.25, 0, 0.3634], ["Pd", "2e", 0.25, 0, 0.8069], ["Al", "2a", 0, 0, 0], ["Al", "2f", 0.25, 0.5, 0.0406], ["Al", "4j", 0.0699, 0.5, 0.6872]], "relaxed_in": "r²SCAN", "before_relaxation": {"source": "a calculated one from the Alexandria database", "space_group": "Pmma", "cell": {"a": 7.883, "b": 4.189, "c": 7.133}, "sites": [["La", "2e", 0.25, 0, 0.3627], ["Pd", "2e", 0.25, 0, 0.8031], ["Al", "2a", 0, 0, 0], ["Al", "2f", 0.25, 0.5, 0.0422], ["Al", "4j", 0.0681, 0.5, 0.6857]]}}, "values": {"formation_energy_eV_per_atom": -0.568, "energy_above_hull_meV_per_atom": 106, "cohesive_energy_eV_per_atom": 4.3, "band_gap_eV": 0.0, "states_at_fermi_level_per_eV_per_atom": 0.45, "unenhanced_sommerfeld_coefficient_mJ_per_K2_per_mol_of_atoms": 1.06, "density_g_per_cm3": 5.03, "volume_Å3_per_atom": 19.43, "magnetic_order": "none", "dimensions_of_bonding": 3, "is_polar": false, "nearest_neighbours_Å": {"Pd–Al": 2.4, "La–Al": 3.1}, "neighbours": {"La": "12 Al at 3.10 to 3.41 Å and 1 Pd at 3.15 Å", "Pd": "8 Al (2 at 2.40, 4 at 2.66 and 2 at 2.67 Å) and 1 La at 3.15 Å", "Al1": "2 Pd at 2.40 Å (180° apart), 8 Al (4 at 2.88 and 4 at 3.10 Å) and 2 La at 3.25 Å [distorted cuboctahedron]", "Al2": "2 Pd at 2.67 Å, 8 Al (6 at 2.88 and 2 at 3.17 Å) and 2 La at 3.10 Å [distorted cuboctahedron]", "Al3": "2 Pd at 2.66 Å, 6 Al at 2.83 to 3.17 Å and 4 La (2 at 3.29 and 2 at 3.41 Å)"}, "lowest_mixture_of_other_formulas": [{"formula": "La2PdAl7", "space_group": "I4_1md", "share_of_atoms": 0.556, "formation_energy_eV_per_atom": -0.611, "structure_is_by_analogy": true}, {"formula": "LaPd2Al5", "space_group": "Immm", "share_of_atoms": 0.444, "formation_energy_eV_per_atom": -0.754, "structure_is_by_analogy": true}], "energy_above_that_mixture_meV_per_atom": 106}, "notes_on_the_results": {"notes": ["Another structure of this formula, one built by analogy with a form of CePdAl₄, in space group Cmcm, lies 67 meV per atom below the crystal. That structure has a formation energy of −0.636 eV per atom and 19.5 Å³ per atom, and is listed with 12 atoms in its primitive cell. On its own mesh of k-points, that structure's gap is zero in r²SCAN.", "No lower state came from starting with parallel or opposed spins. The first, coarse run had moments, which died in the relaxation."]}, "run_times": {"relaxation_and_ground_state": ["The learned potential PET-MAD, first guess at the structure, which DFT may not use (12 atoms): 12 s on 4 vCPUs (AMD EPYC).", "r²SCAN single point, 6 runs (12 atoms): from 10 s (144 k-points, light settings) to 38 s (144 k-points, spin-polarised, light settings) on 4 vCPUs (Intel Xeon), summing to 2.5 min.", "r²SCAN single point, 5 runs: from 5 s (12 atoms, 400 k-points) to 27 s (24 atoms, 72 k-points, spin-polarised, light settings) on 16 vCPUs, summing to 61 s.", "r²SCAN relaxation, 2 runs (12 atoms, 168 k-points, spin-polarised, 8 steps): 41 to 67 s each on 16 vCPUs (Intel Xeon).", "r²SCAN single point with band energies (12 atoms, 180 k-points, bands at 184 k-points): 5 s on 16 vCPUs (AMD EPYC).", "Together these used 57 vCPU-minutes."]}}